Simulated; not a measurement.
{"property": "capture of carriers at a defect's level", "host": "monoclinic ZrO₂", "formula": "ZrO2", "space_group": "P2_1/c", "defect": "an interstitial C", "symbol": "C_i", "level": "(+4/+3)", "method": "Every value is calculated by DFT, and not measured, in our plane-wave PAW DFT code. Each is under its method's name: the screened hybrid HSE06; DD-r²SCAN, which is r²SCAN with a share of 1/ε∞ = 0.206 of unscreened exact exchange; the middle-range hybrid HISS; or plain r²SCAN, whose gap is too narrow. The cell has 144 sites, on r²SCAN's lattice, with one mean-value k-point and smooth cutoffs centred on 510 eV (HSE06 and HISS) and 540 eV (DD-r²SCAN and r²SCAN). Each charge's start came from a search of many sites, shapes and spins in r²SCAN and HSE06. HSE06 relaxed those starts. To find two states that a downhill path joins, one charge's structure is then given the other charge and relaxed. Each method relaxed both states at those spins, and followed each along the line through the minima, with closed shells kept unpolarised. Lower electronic states were searched for at both minima's structures, and not at the other points. The points take a looser SCF tolerance than the default, which moved a test's energy by under 0.2 meV. Where the carrier leaves its orbital on the defect, the difference of the two curves is extended as a straight line. Levels have Kumagai and Oba's correction (Phys. Rev. B 89, 195205), and count from that method's own band edges. The ions beyond the cell are added, as a second vibration that a point charge displaces, to the relaxation energies, Huang–Rhys factors, light, barriers and cross-sections. Cross-sections follow Alkauskas, Yan and Van de Walle (Phys. Rev. B 90, 075202), on each method's anharmonic curves. All take HSE06's electron–phonon coupling with the bands within 26 meV of the edge, uncorrected for the cell's charge, and a point charge's Sommerfeld factor at HSE06's harmonic mean mass. That analysis is by our own code. There is no spin–orbit coupling, dispersion term, vibrational entropy or narrowing of the gap by vibrations.", "lab_check": {"result": "This kind missed most of the marks that were set before it was compared with measurements. Only its levels passed. The figures are HSE06's, mostly for Si, Ge and GaN, and no gate oxide or silicon nitride was checked.", "levels": "Passed in HSE06 and DD-r²SCAN, and missed in the other two. 55 of 57 were found, and missed by 0.13 eV on average (10% of the gap), and by up to 0.67. DD-r²SCAN's missed by 0.13, HISS's by 0.18 and r²SCAN's by 0.28. Differences within a host missed by 0.14 eV, which is 90% of their mean size, though those over 0.2 eV had the right sign in 93% of pairs. The only three in oxides (Ga₂O₃ and ZnO) were all about 0.4 eV too shallow (34 to 71% of their depth). HSE06's gaps of GaN and AlN are 8% too narrow, and the other hybrids' 5 to 16% too wide. Oxides' gaps may be further off.", "relaxation_energies": "Missed. 20 were too large by 0.17 eV on average (53% of the measured mean), as an offset and not a factor, and the other hybrids' were larger still. In GaN about 0.07 eV of that comes from how the measured ones are defined. Changes within a host were good to 28%, and those over 0.1 eV had the right sign in 96% of pairs. Ten phonon energies were 37% too low, largely as they leave out the ions beyond the cell.", "light": "Missed. All 16 energies were too low, by 0.45 eV on average (17%; DD-r²SCAN's missed by 12% and HISS's by 11%) and by up to 1.3 in ZnO, though changes over 0.2 eV within a host all had the right sign. Ten widths in GaN were within 11% on average, but their order was unreliable.", "cross_sections": "Missed badly. 30 of 44 got a value. The 16 that release under three times their relaxation energy were off by a median factor of 10, and by up to 10⁵. The other 14 were off by a median factor of about 6,000, and by up to 10¹⁰ or more, nearly all too low, as were all 7 at attractive centres.", "barriers": "Missed. The cross-sections' own had a value for only 11, which missed by 0.02 eV on average, or as much as their size. Of the 16 classical barriers on the curves, 8 were under 0.1 eV, and the rest were 0.12 to 2.3 eV. So a high barrier or a small cross-section here doesn't show that the real capture is slow."}, "known_error": "A random sample, of 69 levels of 25 defects, was repeated in HSE06 in a cell about twice as large, at one k-point. In gaps over 2 eV the levels moved by 0.3% of the gap on average, the relaxation energies by 1.5% of their mean and the barriers by 5% of theirs. In narrower gaps those were 1.3%, 7% and 27%, the last mostly in a few cases. Cross-sections typically moved under twofold, but at worst by over 10⁵ (in Ge). By the later, fuller set of those repeats, about one in nine distances between the minima, and one in seven Huang–Rhys factors, moved by 10% or more. Searching 26 crossings in all coordinates changed their barriers by about 20% of their mean, and lowered 5 by over 0.1 eV. In a small cell, VASP's HSE06 repeated 172 sums of the two relaxation energies to 0.3% of their mean in the wider gaps, and to 0.5% in the narrower. In one more it ended in another electronic state, and was 55% higher. A barrier that rests on an extended curve is rough. Searching 47 defects again, with three times the random moves, found a state that was over 0.1 eV lower at 5 of their 154 stable charges (3%), all in oxides.", "definitions": "Q is the mass-weighted distance along the straight line from the higher charge's minimum (x = 0) to the lower's (x = 1). A charge's relaxation energy is its energy at the other's structure above its own minimum. Its phonon energy is from the cell's curvature along Q about that minimum, and its Huang–Rhys factor counts the phonons in its relaxation. A barrier on the curves is the least classical energy at which the two states meet, with the carrier at its band's edge. Tunnelling or a crossing off the line can make a real activation energy far lower, and a repulsive centre's field adds to it. Marcus's is (released − λ)²/4λ, for the mean relaxation energy λ, where the two are within twofold. A capture is inverted if it releases more than the final charge's relaxation energy. Light's energies are vertical ones, between the level and that band's edge. They're given where they lie in the gap and both charges keep the carrier on the defect, and don't show that it glows. A width is at half height, for a Gaussian. It takes one vibration along the line for all those in the cell, and so is narrower than they would give wherever soft and stiff ones both take part. A cross-section is for direct capture by many phonons alone, into one final structure, and is the coefficient over √(3kT/m), with the density-of-states mass. It leaves out capture through excited or hydrogen-like states, other vibrations, Auger capture and light, so a real one can be far larger. The carrier is taken to be in its band, though many oxides trap holes by themselves. A host's atom between the sites, with an empty site beside it, has sometimes just swung aside by about 1 Å, with its bonds whole. A small v is a vacancy.", "notes_with_values_in_HSE06_unless_they_name_another_method": ["In this host HSE06 traps a hole with no defect, about 0.18 eV from its band's edge. So a defect binds one only by as much as its level is deeper than that.", "Some of these results are doubtful; see the notes after them."], "band_gap_eV": {"HSE06": 5.29, "DD-r²SCAN": 6.01, "HISS": 6.14, "r²SCAN": 4.15}, "level_above_valence_band_eV": {"HSE06": 2.84, "DD-r²SCAN": 3.08, "HISS": 3.3, "r²SCAN": 2.01}, "distance_between_the_minima_u½Å": {"HSE06": 2.65, "DD-r²SCAN": 2.64, "HISS": 2.6, "r²SCAN": 2.72}, "longest_move_of_an_atom_Å": {"HSE06": 0.39, "DD-r²SCAN": 0.39, "HISS": 0.38, "r²SCAN": 0.4}, "part_of_each_relaxation_energy_from_ions_beyond_the_cell_eV": 0.27, "states": [{"charge": 4, "net_spin_μB": 0, "structure_in_HSE06": "One C lies between the sites, with 3 O at 1.26 to 1.29 Å and 3 Zr at 2.58 to 2.66 Å. Of the host's other atoms, these have drawn apart: Zr–O from 2.26 to 3.04 Å.", "relaxation_energy_eV": {"HSE06": 2.22, "DD-r²SCAN": 2.28, "HISS": 2.4, "r²SCAN": 2.03}, "phonon_energy_meV": {"HSE06": 47, "DD-r²SCAN": 48, "HISS": 50, "r²SCAN": 45}, "Huang_Rhys_factor": {"HSE06": 44.0, "DD-r²SCAN": 45.0, "HISS": 46.0, "r²SCAN": 42.0}}, {"charge": 3, "net_spin_μB": 1, "structure_in_HSE06": "One C lies between the sites, with 3 O at 1.35 to 1.38 Å and 3 Zr at 2.64 to 2.76 Å. Of the host's other atoms, these have drawn apart: Zr–O from 2.26 to 3.09 Å.", "relaxation_energy_eV": {"HSE06": 1.78, "DD-r²SCAN": 1.92, "HISS": 2.03, "r²SCAN": 1.63}, "phonon_energy_meV": {"HSE06": 55, "DD-r²SCAN": 56, "HISS": 58, "r²SCAN": 52}, "Huang_Rhys_factor": {"HSE06": 31.0, "DD-r²SCAN": 33.0, "HISS": 34.0, "r²SCAN": 29.0}}], "electron_capture": {"reaction": "C_i(+4) + e⁻ → C_i(+3)", "centre": "attractive", "energy_released_eV": {"HSE06": 2.45, "DD-r²SCAN": 2.93, "HISS": 2.84, "r²SCAN": 2.14}, "barrier_rests_on_an_extended_curve_in": "r²SCAN", "barrier_on_the_curves_eV": {"HSE06": "not found, as the level stops moving", "DD-r²SCAN": "not found, as the level stops moving", "HISS": "not found, as the level stops moving"}, "Marcus's_barrier_eV": {"HSE06": 0.02, "DD-r²SCAN": 0.08, "HISS": 0.04, "r²SCAN": 0.01}, "emitted_light_eV": {"HSE06": 0.67, "DD-r²SCAN": 1.0, "HISS": 0.8, "r²SCAN": 0.51}, "its_width_at_0_K_eV": {"HSE06": 0.47, "DD-r²SCAN": 0.5, "HISS": 0.53}, "absorbed_light_that_frees_the_carrier_eV": {"HSE06": 4.66, "DD-r²SCAN": 5.21, "HISS": 5.23}, "doubts_on_the_cross_section": "An attractive centre often captures much faster through its hydrogen-like states. A value over 1.4e-14 cm² passes what s-wave scattering allows at 300 K, so it only shows that the capture is very fast.", "direct_multiphonon_cross_section_at_300_K_cm²": {"r²SCAN": 8.7e-14}, "in_HSE06": {"coupling_eV_per_u½Å": 0.029, "coupling_taken_at": "C_i(+3)", "Sommerfeld_factor_at_300_K": 39.0}}, "hole_capture": {"reaction": "C_i(+3) + h⁺ → C_i(+4)", "centre": "repulsive", "energy_released_eV": {"HSE06": 2.84, "DD-r²SCAN": 3.08, "HISS": 3.3, "r²SCAN": 2.01}, "barrier_on_the_curves_eV": {"HSE06": 0.06, "r²SCAN": 0.0}, "Marcus's_barrier_eV": {"HSE06": 0.09, "DD-r²SCAN": 0.11, "HISS": 0.13, "r²SCAN": 0.0}, "emitted_light_eV": {"HSE06": 0.63, "DD-r²SCAN": 0.8, "HISS": 0.9}, "absorbed_light_that_frees_the_carrier_eV": {"HSE06": 4.62, "DD-r²SCAN": 5.01, "HISS": 5.33, "r²SCAN": 3.64}, "doubts_on_the_cross_section": "With the coupling at C_i(+3) instead, HSE06 gives 1.7e-22 cm². A point charge overstates the repulsion of so heavy or weakly screened a carrier.", "direct_multiphonon_cross_section_at_300_K_cm²": {"HSE06": 2.5e-21, "DD-r²SCAN": 1.1e-21, "HISS": 7.2e-22, "r²SCAN": 1.1e-20}, "its_range_among_the_hybrids_in_decades": 0.5, "in_HSE06": {"coupling_eV_per_u½Å": 0.034, "coupling_taken_at": "C_i(+4)", "Sommerfeld_factor_at_300_K": 4.4e-07, "coefficient_at_300_K_cm³_per_s": 1.6e-14, "cross_section_cm²": {"150 K": 2.6e-23, "450 K": 2.5e-20}, "its_activation_energy_near_300_K_eV": 0.15}}, "agreement_between_methods": {"the_level_lies": {"in the gap's upper half": "HSE06, DD-r²SCAN and HISS", "in the gap's lower half": "r²SCAN"}, "the_electron's_capture_is": {"inverted": "HSE06, DD-r²SCAN, HISS and r²SCAN"}, "the_hole's_capture_is": {"inverted": "HSE06, DD-r²SCAN and HISS", "not inverted": "r²SCAN"}, "range_of_λ_among_the_hybrids_as_percent_of_its_mean": 10}, "atoms_in_HSE06": {"orbital_that_takes_the_carrier": "By Löwdin's projections at x = 0.5 and one k-point, which can make like atoms differ, it has 45% on C1 (mostly p), 10% on O1 (mostly p), 10% on O2 (mostly p), 8% on O3 (mostly p) and 5% on Zr5 (mostly d), and 1% on the half of the atoms that is furthest from the defect.", "bonds_and_near_distances_that_change_most_Å_from_+4_to_+3": ["Zr3–O2 2.510 → 2.354", "Zr1–O1 2.384 → 2.248", "Zr4–O3 2.442 → 2.319", "Zr3–C1 2.655 → 2.759", "O3–C1 1.286 → 1.380", "O1–C1 1.264 → 1.348"], "columns": "atom | place at x = 0, in Å from the defect's middle | move to x = 1, in Å | moments at x = 0 and 1, in μB | Bader charges likewise", "nearest_atoms": ["C1 | 0.00 0.00 0.00 | -0.16 0.21 0.29 | 0.00 0.46 | 2.40 1.66", "O1 | 0.71 -0.83 0.64 | 0.02 0.11 0.05 | 0.00 0.11 | -1.33 -1.31", "O2 | 0.35 1.22 -0.05 | 0.05 0.13 -0.12 | 0.00 0.11 | -1.32 -1.30", "O3 | -1.01 -0.43 -0.67 | -0.05 0.08 0.08 | 0.00 0.09 | -1.34 -1.30", "O4 | 1.42 -0.13 -1.85 | 0.00 -0.04 -0.03 | 0.00 0.00 | -1.35 -1.34", "Zr1 | 2.52 0.54 -0.11 | -0.08 -0.03 0.00 | 0.00 0.02 | 2.69 2.71", "O5 | -1.91 -0.65 1.66 | -0.07 -0.03 0.06 | 0.00 0.04 | -1.40 -1.38", "Zr2 | -0.94 -2.40 0.53 | 0.05 0.08 -0.03 | 0.00 0.01 | 2.69 2.70", "Zr3 | -0.35 0.98 -2.44 | 0.02 -0.04 0.08 | 0.00 0.01 | 2.70 2.72", "Zr4 | -3.14 0.49 0.07 | 0.02 -0.02 0.01 | 0.00 0.01 | 2.72 2.72", "Zr5 | -1.22 0.89 3.08 | 0.01 -0.01 -0.04 | 0.00 0.05 | 2.74 2.73"]}, "curves_in_HSE06": {"columns": "x | Q in u½Å | the cell's energy in eV above its own minimum, of C_i(+4) | of C_i(+3). Brackets mark a point that the curve leaves out, as one charge's electrons are changing their state there or before it, and a dash one that wasn't obtained.", "points": ["-1.25 | -3.30 | 2.582 | –", "-0.90 | -2.38 | 1.386 | –", "-0.58 | -1.53 | 0.589 | (2.452)", "-0.27 | -0.71 | 0.133 | 1.924", "0.00 | 0.00 | 0.000 | 1.509", "0.25 | 0.66 | 0.119 | 1.051", "0.50 | 1.32 | 0.484 | 0.545", "0.75 | 1.99 | 1.100 | 0.150", "1.00 | 2.65 | 1.948 | 0.000", "1.25 | 3.30 | 2.958 | 0.157", "1.48 | 3.92 | 4.003 | 0.598", "1.74 | 4.60 | (5.132) | 1.381", "2.03 | 5.37 | (6.318) | 2.553"]}, "host_crystal": {"primitive_cell_Å": ["5.1534 0.0000 -0.0098", "0.0000 5.2249 0.0000", "-0.8617 0.0000 5.2606"], "supercell_matrix": [[-1, -2, -1], [1, -2, 1], [-2, 1, 1]], "nearest_image_Å": 12.5, "means_over_directions_in_r²SCAN": {"optical_permittivity": 4.86, "static_permittivity": 20.1, "mean_longitudinal_optical_phonon_meV": 87}, "masses_of_one_band_and_valley_in_HSE06": {"electron": {"density_of_states": 3.1, "harmonic_mean": 1.4}, "hole": {"density_of_states": 3.3, "harmonic_mean": 2.6}}}, "notes_on_the_results": {"notes_with_values_in_HSE06_unless_they_name_another_method": ["This C_i(+4) lies 0.23 eV above the lowest that was found at that charge, and so is metastable. The level between the two charges' lowest states is at 3.07 eV from the valence band's edge.", "C_i(+3) is never the lowest charge (a negative U), by at least 0.59 eV: +4 and +2 are equal at 2.48 eV from the valence band's edge.", "In HSE06, DD-r²SCAN and HISS the level stops moving along the line before it reaches the conduction band. An excited state, which an extended curve may follow, or other motions could still take it there, so this doesn't show that electrons are captured slowly."]}, "run_times": ["HSE06 relaxation and search for lower electronic states in our DFT code, 4 runs (145 atoms): 22 to 28 s each on one H100.", "HSE06 in our DFT code: both charges' relaxations, the points of both curves, and the searches for lower electronic states (145 atoms): 160 s on one H100.", "HSE06 relaxation of the perfect supercell, and band edges in the primitive cell, in our DFT code (144 atoms): 16 s on one H200.", "HSE06 electron–phonon couplings with the band edges in our DFT code (145 atoms): 125 s on one H100.", "DD-r²SCAN in our DFT code: both charges' relaxations, the points of both curves, and the searches for lower electronic states (145 atoms): 206 s on one H100.", "DD-r²SCAN relaxation of the perfect supercell, and band edges in the primitive cell, in our DFT code (144 atoms): 24 s on one H200.", "HISS in our DFT code: both charges' relaxations, the points of both curves, and the searches for lower electronic states (145 atoms): 211 s on one H100.", "HISS relaxation of the perfect supercell, and band edges in the primitive cell, in our DFT code (144 atoms): 33 s on one H200.", "r²SCAN in our DFT code: both charges' relaxations, the points of both curves, and the searches for lower electronic states (145 atoms): 1,006 s on 32 vCPUs (Intel Xeon).", "r²SCAN relaxation of the perfect supercell, and band edges in the primitive cell, in our DFT code (144 atoms): 12 s on 32 vCPUs (AMD EPYC)."]}